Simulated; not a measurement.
{"formula": "Ba2NdSbO6", "space_group": "R-3", "property": "electric field gradients and quadrupole couplings", "method": {"name": "r²SCAN", "program": "our DFT code", "known_error": "In our tests on 74 crystals, 83 quadrupole couplings of various elements lay typically 10% from the measured ones, and within 25% four times in five, though small ones can be far off."}, "notes": ["The gradients are for atoms at rest. Vzz is the tensor's principal value of largest size. A coupling is the size of eQVzz/h, for the isotope's tabulated quadrupole moment Q (Stone, IAEA, INDC(NDS)-0833, 2021).", "Spin–orbit coupling is left out, which can move the gradients at and beside Sb. In our tests it moved some heavy elements' by next to nothing, and Bi's in Bi₂Se₃ by over half.", "Any hyperfine field from the 4f moments of Nd is left out.", "The remaining notes are on the crystal's structure and ground state.", "Nd is calculated as trivalent, with its 4f electrons held in the core, so their moment and levels are left out. Its PAW file is pslibrary's, regenerated with an added f projector that was set by agreement with VASP.", "The gap in r²SCAN is usually too narrow, but the 4f levels that are left out, above all Pr's and Tb's, can really lie inside a wide gap, and make the real one narrower still.", "The ground state's values with spin–orbit coupling are our DFT code's without it, plus the changes that VASP finds in r²SCAN, since our DFT code can't add it with our PAW files that hold 4f electrons in the core."], "values": {"sites": {"Ba": {"Vzz_1e21_V_per_m2": 2.84, "asymmetry": 0.0, "isotope": "137Ba", "quadrupole_coupling_size_MHz": 16.2, "highest_NQR_line_MHz": 8.11}, "Nd": {"Vzz_1e21_V_per_m2": null}, "Sb": {"Vzz_1e21_V_per_m2": 0.191, "asymmetry": 0.0, "Vzz_axis": "along c", "isotope": "121Sb", "quadrupole_coupling_size_MHz": 2.5, "highest_NQR_line_MHz": 0.751}, "O": {"Vzz_1e21_V_per_m2": 6.27, "asymmetry": 0.11, "isotope": "17O", "quadrupole_coupling_size_MHz": 3.88, "highest_NQR_line_MHz": 1.16}}}, "structure": {"cell": {"a": 6.087, "c": 14.798}, "sites": [["Ba", "6c", 0, 0, 0.251], ["Nd", "3a", 0, 0, 0], ["Sb", "3b", 0, 0, 0.5], ["O", "18f", 0.0273, 0.4727, 0.2443]], "relaxed_in": "r²SCAN", "starting_structure": "a calculated one from the Materials Project"}, "ground_state": {"method": "r²SCAN", "program": "our DFT code", "energy_above_hull_meV_per_atom": 0, "magnetic_order_without_4f_moments": "none"}, "notes_on_the_results": {"notes": ["In 10²¹ V/m², Vzz comes out as +2.33 (asymmetry 0.00) at Nd. That isn't given as a value, since the 4f electrons are frozen as a round shell, which leaves out their own gradient.", "By Löwdin's projections, Sb's p orbital along the axis of Vzz holds 0.60 electrons, and the two across it 0.60 each on average. These counts move charge from anions to cations, so they compare only between sites with like neighbours, and to about 0.03 electron. In our tests an imbalance of under 0.2 electron followed the gradient poorly."]}, "run_times": {"this_property": ["Our DFT code, r²SCAN single point with electric field gradients (10 atoms, 6×6×6 k-mesh): 10 s on 4 vCPUs (AMD EPYC).", "Our DFT code, r²SCAN single point (10 atoms, 6×6×6 k-mesh): 12 s on 4 vCPUs (AMD EPYC).", "Together these used 88 vCPU-seconds."]}}